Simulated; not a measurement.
{"formula": "Ho4IrIn", "space_group": "F-43m", "property": "Bader charges", "method": {"name": "r²SCAN, with Bader's analysis of the density", "program": "our DFT code", "known_error": "In our tests on ten compounds of lanthanides with 4f in the core, our DFT code's charge on the lanthanide was 0.03 to 0.08 e higher than VASP's, and no other element's differed by more."}, "notes": ["Sites are numbered by element in the order of the structure's list, and are given only where an element's atoms differ by 0.05 e or more.", "A Bader charge is not an oxidation state: in a salt it's usually smaller, and in an alloy it also counts how the atoms share the space.", "Our own script averages the atoms' charges, and gives any maximum of the density on a bond between two like atoms of a non-metal or metalloid to those atoms.", "Electrons between the atoms, as in an electride, count as an atom's unless the density has a maximum there.", "The values leave out spin–orbit coupling.", "The remaining notes are on the crystal's structure and ground state.", "Ho is calculated as trivalent, with its 4f electrons held in the core, so their moment and levels are left out. Its PAW file is pslibrary's, regenerated with an added f projector that was set by agreement with VASP.", "The ground state's values with spin–orbit coupling are our DFT code's without it, plus the changes that VASP finds in r²SCAN, since our DFT code can't add it with our PAW files that hold 4f electrons in the core."], "values": {"mean_charges_e": {"Ho": 1.06, "Ir": -2.7, "In": -1.53}, "charges_of_unlike_sites_e": {"Ho1": 1.31, "Ho2": 0.82, "Ho3": 1.15}, "mean_basin_volumes_Å3": {"Ho": 21.6, "Ir": 33.9, "In": 34.3}, "electrons_outside_the_atoms_per_formula_unit": null}, "structure": {"cell": {"a": 13.529}, "sites": [["Ho", "16e", 0.0987, 0.0987, 0.0987], ["Ho", "24f", 0.3096, 0, 0], ["Ho", "24g", 0.5588, 0.25, 0.25], ["Ir", "16e", 0.891, 0.891, 0.891], ["In", "16e", 0.333, 0.333, 0.333]], "relaxed_in": "r²SCAN", "starting_structure": "a calculated one from the Materials Project"}, "ground_state": {"method": "r²SCAN", "program": "our DFT code", "energy_above_hull_meV_per_atom": 2, "magnetic_order_without_4f_moments": "none"}, "notes_on_the_results": {"notes": ["The density has maxima away from the nuclei, whose electrons belong to no atom.", "Some maxima of the density away from the nuclei are so faint that a small change of the density could remove them, so we give no value for the electrons outside the atoms. Summed over a formula unit's atoms, the charges equal the number of those electrons, so the mean charges share that doubt.", "The remaining notes are on the crystal's structure and ground state.", "In r²SCAN the crystal came out without moments, but a metal with much Ho can have a lower state with weak 5d moments, as the element has. Its formation energy, and any height above the hull, would then be slightly too high."]}, "run_times": {"this_property": ["Our DFT code, r²SCAN single point with Bader charges (24 atoms, 6×6×6 k-mesh): 42 s on 16 vCPUs (AMD EPYC)."]}}